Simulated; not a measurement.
{"formula": "Ba2Ag4Zn3Ga", "space_group": "P-4m2", "property": "optical response and colour of a metal", "method": {"name": "r²SCAN", "program": "dft", "known_error": "In our tests on 21 metals, its reflectance near 633 nm missed the measured one by 4 percentage points in the median, but by 19 to 28 in copper, TiN and AuAl₂, and in an earlier test by 38 in VN."}, "notes": ["The spectrum is that of independent particles, without local fields or spin–orbit coupling. The free electrons' damping isn't calculated, but taken as 0.1 eV. The transitions between bands are smeared by 0.1 eV, and their lifetimes, which would smooth peaks and dips, are left out.", "A reflectance is a flat surface's at normal incidence, and the colour is that of its mirror reflection in daylight. They and ε are means over polarisations. The film is free-standing and has that mean ε, and the sunlight is AM1.5G. The sphere is far smaller than the wavelength, and a value for a range is a mean over photon energy. The dip is the lowest clear local minimum from 390 to 750 nm, and its place is only rough.", "r²SCAN puts the filled d bands of Ag too high, so any transitions from them begin too low, in a true metal by some tenths of an eV.", "The lowest plasmon is taken as the first energy at which ε₁ rises through zero with an ε₂ under 2, or under 5 if that zero is sharp. The strongest peak of energy loss can lie far higher. Over 8 eV ε₁ often grazes zero, so the plasmon can be many eV wide, and another zero could have counted. Its energy hasn't been tested against measurement."], "structure": {"cell": {"a": 4.746, "c": 10.342}, "sites": [["Ba", "2g", 0, 0.5, 0.2484], ["Ag", "1a", 0, 0, 0], ["Ag", "1b", 0.5, 0.5, 0], ["Ag", "2g", 0, 0.5, 0.6219], ["Zn", "1c", 0.5, 0.5, 0.5], ["Zn", "2g", 0, 0.5, 0.8815], ["Ga", "1d", 0, 0, 0.5]], "relaxed_in": "r²SCAN", "starting_structure": "a calculated one from the Alexandria database"}, "values": {"unscreened_plasma_energy_of_free_electrons_eV": 3.94, "least_unscreened_plasma_energy_over_polarisations_eV": 3.27, "polarisation_of_plasmon_and_onset": "across c", "lowest_plasmon_eV": 8.36, "interband_onset_eV": null, "reflectance_percent": {"450 nm": 72, "550 nm": 76, "633 nm": 70, "650 nm": 69}, "permittivity_at_633_nm": {"ε1": -14, "ε2": 18}, "dip_in_reflectance": {"wavelength_nm": 650, "reflectance_percent": 69}, "interband_ε2": {"0.5 eV": 93, "0.75 eV": 55, "1 eV": 40, "1.25 eV": 32, "1.5 eV": 28, "2 eV": 18, "3 eV": 4.2, "5 eV": 3.9}, "plasmonic_quality_−ε1/ε2_at_633_nm": 0.76, "colour_CIELAB": {"L*": 89, "a*": -3, "b*": 2, "C*": 4}, "sunlight_absorbed_by_an_opaque_piece_percent": 28, "daylight_through_a_10_nm_film_percent": 29, "width_of_hyperbolic_range_eV": 0.0, "absorption_of_a_small_sphere_in_water_um2_per_um3": {"400 to 700 nm": 23, "700 to 1350 nm": 4.0}, "mean_interband_ε2_from_800_to_2500_nm": 45}, "ground_state": {"method": "r²SCAN", "program": "dft", "energy_above_hull_meV_per_atom": 64, "magnetic_order": "none"}, "notes_on_the_results": {"notes": ["The free electrons' plasma energy is 3.94 eV (4.2 across c and 3.3 along c). The plasmon is given for light polarised across c, where the crystal conducts best. That polarisation's ε₁ first rises through zero at 4.74 eV, but with an ε₂ of 3.1 that is too damped to count as a plasmon. With such a loss a zero counts only if its width is under a fifth of its energy, and this one's width is 1.83 eV. The lowest zero that is sharp, or has little loss, is the plasmon at 8.36 eV. By axis, the lowest plasmons are: none under 8 eV (a zero at 4.74 eV is too damped) across c and 7.62 eV (a zero at 4.74 eV is too damped) along c.", "Up to 8 eV, the mean ε₂ of the transitions between bands has a local peak of 4.7 at 5.4 eV. For light polarised across c, the ε₂ of the transitions between bands is already over 1 at 0.3 eV, the lowest energy that is looked at, so no onset is given. A clear window, in which it stays under 1 just above the plasmon, is looked for only where the plasmon lies under 5 eV.", "At 633 nm, depending on the polarisation, it reflects 71% across c and 67% along c, a contrast of 4 points.", "Between 0.5 and 5 eV, a small sphere of it in water absorbs with its most prominent peak at 3.48 eV, where its cross-section for each volume is 128 μm² per μm³ and ε is −3.5 + 2.5i for the polarisation that absorbs most. The sphere's plasmon needs ε₁ near −3.5 and a small ε₂.", "From 5.25 eV to 5.44 eV, ε₁ is negative for one polarisation and positive for another, and that is the widest of several such stretches. But to count as hyperbolic it has to be larger in size than ε₂ in both, and no such range is 0.05 eV wide. Within that stretch it comes nearest at 5.36 eV, where ε is −0.66 + 4.7i across c and 0.35 + 4.7i along c."]}, "run_times": {"this_property": ["r²SCAN single point with independent-particle optics (10 atoms, 294 k-points, 147-point k-mesh for the optics, 151 bands, k·p interpolation between the k-points): 2.0 min on 4 vCPUs (AMD EPYC)."]}}